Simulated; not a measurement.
{"formula": "Sr3AlAs3", "space_group": "Cmce", "property": "point defect", "of": {"defect": "Sr vacancy", "site": ["Sr", "8f", 0, 0.174, 0.1512]}, "method": {"name": "HSE06 supercell at one k-point, with the atoms held where r²SCAN+rVV10 left them after a search in PBEsol, and corrected for its size", "program": "VASP 6.6.1, with our DFT code for the band gap and the permittivities, and pydefect 0.10.1 for the correction", "known_error": "This sort of defect wasn't checked systematically, but donors' levels deeper than 0.1 eV were 0.3 eV from measured ones on average, and anion vacancies' 0.5 eV; it binds localised holes less deeply than our study in r²SCAN, by up to 2 eV in the widest gaps."}, "notes": ["Charges from +4 to −2 were calculated, in a supercell of 56 atoms whose images lie 10.1 Å apart. There, at one mean-value k-point, away from Γ, VASP relaxed 37 defect structures with PBEsol, and then, with r²SCAN+rVV10, the best at each charge that the defect held. A relaxation stops, often at its first step in the second functional, once it is predicted to gain under 4 meV more in the first or 8 meV in the second, and that gain is counted. One that runs out of steps may have up to 50 meV left. The size correction (after Kumagai and Oba) uses a static permittivity of 14.7 to 16.5 by axis. Of two sites it is on the one that is lowest at a charge of −2, by 0.26 eV in PBEsol. Its other charges were started only there, and on another site its levels may differ.", "At a charge of 0 or above, the vacancy's holes can bond the anions around it in many ways. So further starting structures brought those anions together, or moved one towards the empty site. The most promising new structures, if any, were also relaxed in r²SCAN+rVV10, and count where it finds them clearly lower. A still lower one isn't ruled out.", "The remaining notes are on the crystal's structure and ground state.", "The gap in r²SCAN+rVV10 is typically 20 to 30% too narrow, by our tests."], "caution": "Some of these results are doubtful; see the notes after them.", "structure": {"cell": {"a": 19.129, "b": 6.564, "c": 12.688}, "sites": [["Sr", "8f", 0, 0.174, 0.1512], ["Sr", "16g", 0.1769, 0.1877, 0.8687], ["Al", "8d", 0.4153, 0, 0], ["As", "8f", 0, 0.2096, 0.3976], ["As", "16g", 0.1586, 0.2042, 0.6201]], "relaxed_in": "r²SCAN+rVV10", "starting_structure": "a measured one from the Crystallography Open Database"}, "values": {"host_band_gap_eV": 1.58, "stable_charges": null, "transition_levels": [{"charges": "+2/0", "above_valence_band_eV": null, "below_conduction_band_eV": null}, {"charges": "0/-1", "above_valence_band_eV": null, "below_conduction_band_eV": null}, {"charges": "-1/-2", "above_valence_band_eV": 0.49, "below_conduction_band_eV": 1.09}]}, "ground_state": {"method": "r²SCAN+rVV10", "program": "our DFT code", "energy_above_hull_meV_per_atom": 0, "magnetic_order": "none"}, "notes_on_the_results": {"notes": ["VASP then ran HSE06 on four of the defect's structures and on the perfect cell, with the atoms held. Those are the states that were stable in r²SCAN or might become so, and the hybrid hasn't tested any other charge. The valence-band top is the perfect cell's highest level, moved by r²SCAN's step from its k-point to the true top, and the gap of 1.6 eV is HSE06's by our DFT code.", "As the Fermi level rises through the gap, the defect's charge seems to go from +2 to 0, then −1, then −2. (+2/0) isn't settled: at a charge of 0, a further hole may well be held like the one before it, but this method can't show by how much. The charge of +2 may not be stable at all, since the state at a charge of 0 may lie lower. (0/−1) isn't settled: at a charge of 0, a further hole may well be held like the one before it, but this method can't show by how much. (−1/−2) lies 0.49 eV above the valence-band top and 1.09 eV below the conduction-band bottom.", "Counting from the valence-band top, the study from r²SCAN+rVV10's energies, in the same gap, has (0/−1) not settled; (−1/−2) at 0.60 eV. That study's energy at a charge of −1 isn't plain r²SCAN's, whose self-interaction tends to spread a carrier. The trapped hole's energy is taken from its orbital, as calculated in the same structure without that carrier.", "At a charge of −2, its 6 nearest As (at first 3.11 to 3.57 Å away) move about 0.1 Å outwards, and its 2 nearest Al (at first 3.30 Å away) move about 0.2 Å inwards. At a charge of −1, with one unpaired electron and 61% of the atoms' spin on one As, its 6 nearest As (at first 3.11 to 3.57 Å away) move by up to 0.2 Å outwards, and its 2 nearest Al (at first 3.30 Å away) move about 0.2 Å inwards. At a charge of +2, one As atom nearby moves 2.9 Å, into the empty site, and then has 2 As at 2.54 to 2.58 Å and 1 Al at 2.81 Å.", "With self-interaction taken out, the study in r²SCAN traps a hole 0.60 eV from the valence-band top, at a charge of −1. Methods can differ by half an eV or more on such a carrier, even on one structure.", "These further numbers aren't settled. By HSE06's own states, at +2, −1 and −2, (+2/−1) lies 0.03 eV above the valence-band top.", "At a charge of +2 it has in effect become As on Sr's site beside a vacancy of As. No barrier to that change was calculated, so a plain vacancy may persist, with other levels. Only the nearest neighbours are listed, so longer bonds may be left out.", "The remaining notes are on the crystal's structure and ground state.", "Learned potentials relaxed some other structures of this formula and put them higher, and DFT didn't calculate them, so one may still be lower."]}, "run_times": {"this_property": ["Our DFT code, r²SCAN single point (28 atoms, 12 k-points): 18 s on 4 vCPUs (AMD EPYC).", "Our DFT code, r²SCAN single point (28 atoms, 48 k-points): 16 s on 16 vCPUs (AMD EPYC).", "Our DFT code, r²SCAN single point with band energies (28 atoms, 12 k-points, bands at 31 k-points): 17 s on 16 vCPUs (AMD EPYC).", "Our DFT code, r²SCAN single point with band energies (28 atoms, 12 k-points, bands at 4 k-points): 22 s on 4 vCPUs (AMD EPYC).", "Our DFT code, HSE06 single point (28 atoms, 12 k-points): 2.5 min on 32 vCPUs (AMD EPYC).", "Our DFT code, r²SCAN single point with band energies (28 atoms, 45 k-points, bands at 4 k-points): 46 s on 4 vCPUs (Intel Xeon 6975P-C).", "Our DFT code, r²SCAN DFPT Γ-point phonons, permittivity and Born charges with their ground state (28 atoms, 45 k-points, further k-points of its own for the field's response): 18 min on 16 vCPUs (AMD EPYC).", "pydefect, finite-size charge corrections, 43 runs: 2 to 6 s each on 4 vCPUs, summing to 1.9 min.", "Its runs, timed or not, include those on the perfect crystal, and the semilocal search for the defect's structures."]}}